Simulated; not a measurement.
{"series": "Fe through openings in monolayer 1H-MoSe₂", "what_changes": "the opening", "about": "These values are gathered from the members' own records, and the series may have further members that aren't given here. A pair of members is compared in the methods that have both. The methods disagree on it if two put it in opposite orders, each by more than any stated margin, and it's otherwise too close to tell if one is within that margin. Signs are counted likewise. A percentage is null where the mean size is within the margin. Agreement between methods doesn't show that they're right.", "quantities": [{"quantity": "the barrier for one neutral atom to pass through, from where it lands on the upper face (0 where it falls into the opening; a low one can hide a deep trap, as it leaves out the energy to get away), in eV", "methods_and_checks": ["Plane-wave PAW DFT in our DFT code, on a neutral, free-standing sheet. r²SCAN+rVV10 (in TaS₂ and NbS₂, rev-vdW-DF2) relaxed the minima and paths, which the learned potential PET-MAD-S 1.6 proposed, and the other functionals are single points at its structures. The barriers are unchecked, as we found no measured one for a metal's passage through a known opening. Against related measurements, mostly on supported sheets or bulk crystals, r²SCAN+rVV10 missed two of our marks. Taking a top under the free atom's energy plus 0.3 eV as passable, it gave 4 of 5 reported outcomes (3 of them inferred with DFT's help), but not the only one that was blocked, Au at bilayer silica. For K on graphene it gave a binding 46% (0.46 eV) stronger, and a height just over 7% lower, than those on graphite, against marks of 25% and 7%. It met our marks on 6 bond lengths in graphene's holes (1.2% off on average; 4 are EXAFS fits of N-doped carbon powders) and on adatoms' sites and magnetism (5 of 6 right, but not Co's site). The search can miss a lower path or minimum. A second one, with other random starts and twice the effort, moved 5 of 58 random cases' barriers by over 0.1 eV: one down by 0.4 eV (53%), and four up by 8 to 14%. Another learned potential led DFT to a barrier over 0.1 eV lower in 2 of 27 (by 4 to 5%), and to such a deeper minimum in 1 of 28 (by 7% of its binding). Cells about twice as large moved 10 barriers by 0.05 eV on average (1.5% of their mean, but 45% of the smallest), and their binding energies by up to 7%, though the cases that depend most on the k-mesh weren't among them. In 4 cases VASP, on the same structures, differed by up to 0.02 eV in the barrier (at most 8%) and up to 0.13 eV in the binding energy (29% of that one)."], "members": [{"member": "O in place of one Se of the upper face", "note": "In r²SCAN+rVV10 the cell's moment is 4 μB at the upper landing and 2 at the top, so the barrier assumes that the spin changes freely on the way.", "r²SCAN+rVV10": 1.28, "HSE06+rVV10": 1.58, "rev-vdW-DF2": 0.83, "RPBE": 1.15}, {"member": "no defect", "r²SCAN+rVV10": 0.9, "HSE06+rVV10": 0.85, "rev-vdW-DF2": 0.7, "RPBE": 0.81}, {"member": "one Mo vacancy", "note": "From above the atom relaxes as far as it does from below, so no barrier was found on the way in. What holds it back is the depth of its minimum. In r²SCAN+rVV10 the opening holds the atom 6.4 eV more tightly than the perfect sheet does, so getting away costs more than passing.", "r²SCAN+rVV10": 0.0}, {"member": "one Se vacancy in the upper face", "r²SCAN+rVV10": 2.61, "HSE06+rVV10": 2.44, "rev-vdW-DF2": 2.68, "RPBE": 2.53}, {"member": "two Se vacancies, one in each face and as close as they can be", "note": "In r²SCAN+rVV10 the cell's moment is 2 μB at the upper landing and 0 at the top, so the barrier assumes that the spin changes freely on the way. In r²SCAN+rVV10 the opening holds the atom 2.0 eV more tightly than the perfect sheet does, so getting away costs more than passing.", "r²SCAN+rVV10": 1.61, "HSE06+rVV10": 1.78, "rev-vdW-DF2": 1.27, "RPBE": 1.51}, {"member": "a vacancy of one Mo and three of its Se neighbours (cut from the upper face)", "note": "In r²SCAN+rVV10 the opening holds the atom 3.5 eV more tightly than the perfect sheet does, so getting away costs more than passing.", "r²SCAN+rVV10": 0.22, "HSE06+rVV10": 0.12, "rev-vdW-DF2": 0.31, "RPBE": 0.23}, {"member": "two neighbouring empty Se columns", "note": "In r²SCAN+rVV10 the opening holds the atom 2.7 eV more tightly than the perfect sheet does, so getting away costs more than passing.", "r²SCAN+rVV10": 0.41, "HSE06+rVV10": 0.25, "rev-vdW-DF2": 0.43, "RPBE": 0.45}, {"member": "a vacancy of one Mo and all its six Se neighbours", "note": "A trap lies on the path, out of which the atom has to climb about 0.5 eV in r²SCAN+rVV10, more than the barrier from above. In r²SCAN+rVV10 the cell's moment is 6 μB at the upper landing and 4 at the top, so the barrier assumes that the spin changes freely on the way. In r²SCAN+rVV10 the opening holds the atom 3.8 eV more tightly than the perfect sheet does, so getting away costs more than passing. ", "r²SCAN+rVV10": 0.11, "HSE06+rVV10": 0.04, "rev-vdW-DF2": 0.12, "RPBE": 0.09}], "agreement": {"margin": 0.1, "all methods": {"on_each_member's_sign": {"agree": 6, "disagree": 0, "too_close_to_tell": 1}, "on_each_pair's_order": {"agree": 20, "disagree": 0, "too_close_to_tell": 1}}, "HSE06+rVV10 against r²SCAN+rVV10": {"on_each_member's_sign": {"agree": 6, "disagree": 0, "too_close_to_tell": 1}, "on_each_pair's_order": {"agree": 20, "disagree": 0, "too_close_to_tell": 1}, "mean_difference": -0.0114, "mean_absolute_difference_as_percent_of_the_mean_size": 14.3, "mean_absolute_difference_in_changes_between_members_as_percent_of_their_mean_size": 19.0}, "rev-vdW-DF2 against r²SCAN+rVV10": {"on_each_member's_sign": {"agree": 7, "disagree": 0}, "on_each_pair's_order": {"agree": 21, "disagree": 0}, "mean_difference": -0.114, "mean_absolute_difference_as_percent_of_the_mean_size": 16.5, "mean_absolute_difference_in_changes_between_members_as_percent_of_their_mean_size": 23.9}, "RPBE against r²SCAN+rVV10": {"on_each_member's_sign": {"agree": 6, "disagree": 0, "too_close_to_tell": 1}, "on_each_pair's_order": {"agree": 21, "disagree": 0}, "mean_difference": -0.0529, "mean_absolute_difference_as_percent_of_the_mean_size": 6.6, "mean_absolute_difference_in_changes_between_members_as_percent_of_their_mean_size": 7.2}}}, {"quantity": "the atom's binding energy in the deepest minimum that was found at the opening with the sheet's atoms in their places, from the free atom (positive where it binds), in eV", "methods_and_checks": ["Plane-wave PAW DFT in our DFT code, on a neutral, free-standing sheet. r²SCAN+rVV10 (in TaS₂ and NbS₂, rev-vdW-DF2) relaxed the minima and paths, which the learned potential PET-MAD-S 1.6 proposed, and the other functionals are single points at its structures. The barriers are unchecked, as we found no measured one for a metal's passage through a known opening. Against related measurements, mostly on supported sheets or bulk crystals, r²SCAN+rVV10 missed two of our marks. Taking a top under the free atom's energy plus 0.3 eV as passable, it gave 4 of 5 reported outcomes (3 of them inferred with DFT's help), but not the only one that was blocked, Au at bilayer silica. For K on graphene it gave a binding 46% (0.46 eV) stronger, and a height just over 7% lower, than those on graphite, against marks of 25% and 7%. It met our marks on 6 bond lengths in graphene's holes (1.2% off on average; 4 are EXAFS fits of N-doped carbon powders) and on adatoms' sites and magnetism (5 of 6 right, but not Co's site). The search can miss a lower path or minimum. A second one, with other random starts and twice the effort, moved 5 of 58 random cases' barriers by over 0.1 eV: one down by 0.4 eV (53%), and four up by 8 to 14%. Another learned potential led DFT to a barrier over 0.1 eV lower in 2 of 27 (by 4 to 5%), and to such a deeper minimum in 1 of 28 (by 7% of its binding). Cells about twice as large moved 10 barriers by 0.05 eV on average (1.5% of their mean, but 45% of the smallest), and their binding energies by up to 7%, though the cases that depend most on the k-mesh weren't among them. In 4 cases VASP, on the same structures, differed by up to 0.02 eV in the barrier (at most 8%) and up to 0.13 eV in the binding energy (29% of that one)."], "members": [{"member": "O in place of one Se of the upper face", "r²SCAN+rVV10": 1.95, "HSE06+rVV10": 1.37, "rev-vdW-DF2": 1.83, "RPBE": 1.16}, {"member": "no defect", "r²SCAN+rVV10": 1.67, "HSE06+rVV10": 0.73, "rev-vdW-DF2": 1.86, "RPBE": 1.17}, {"member": "one Mo vacancy", "r²SCAN+rVV10": 8.09, "HSE06+rVV10": 7.08, "rev-vdW-DF2": 8.49, "RPBE": 7.55}, {"member": "one Se vacancy in the upper face", "r²SCAN+rVV10": 3.91, "HSE06+rVV10": 3.54, "rev-vdW-DF2": 3.77, "RPBE": 3.08}, {"member": "two Se vacancies, one in each face and as close as they can be", "r²SCAN+rVV10": 3.64, "HSE06+rVV10": 3.21, "rev-vdW-DF2": 3.63, "RPBE": 2.92}, {"member": "a vacancy of one Mo and three of its Se neighbours (cut from the upper face)", "r²SCAN+rVV10": 5.13, "HSE06+rVV10": 4.24, "rev-vdW-DF2": 5.26, "RPBE": 4.58}, {"member": "two neighbouring empty Se columns", "r²SCAN+rVV10": 4.4, "HSE06+rVV10": 3.71, "rev-vdW-DF2": 4.46, "RPBE": 3.62}, {"member": "a vacancy of one Mo and all its six Se neighbours", "note": "In r²SCAN+rVV10 a minimum with an atom of the sheet out of its place lies 0.3 eV deeper. In its deepest minimum the guest has opened a bond of the sheet, and pushed one Se 2.1 Å from its site. That minimum still counts, as each atom keeps at least half of its bonds. ", "r²SCAN+rVV10": 5.44, "HSE06+rVV10": 4.36, "rev-vdW-DF2": 5.44, "RPBE": 5.08}], "agreement": {"margin": 0.1, "all methods": {"on_each_member's_sign": {"agree": 8, "disagree": 0}, "on_each_pair's_order": {"agree": 27, "disagree": 0, "too_close_to_tell": 1}}, "HSE06+rVV10 against r²SCAN+rVV10": {"on_each_member's_sign": {"agree": 8, "disagree": 0}, "on_each_pair's_order": {"agree": 28, "disagree": 0}, "mean_difference": -0.749, "mean_absolute_difference_as_percent_of_the_mean_size": 17.5, "mean_absolute_difference_in_changes_between_members_as_percent_of_their_mean_size": 13.6}, "rev-vdW-DF2 against r²SCAN+rVV10": {"on_each_member's_sign": {"agree": 8, "disagree": 0}, "on_each_pair's_order": {"agree": 27, "disagree": 0, "too_close_to_tell": 1}, "mean_difference": 0.0637, "mean_absolute_difference_as_percent_of_the_mean_size": 3.1, "mean_absolute_difference_in_changes_between_members_as_percent_of_their_mean_size": 8.6}, "RPBE against r²SCAN+rVV10": {"on_each_member's_sign": {"agree": 8, "disagree": 0}, "on_each_pair's_order": {"agree": 27, "disagree": 0, "too_close_to_tell": 1}, "mean_difference": -0.634, "mean_absolute_difference_as_percent_of_the_mean_size": 14.8, "mean_absolute_difference_in_changes_between_members_as_percent_of_their_mean_size": 8.4}}}]}